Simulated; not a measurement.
{"series": "Wet etching by HF, with 3 further water molecules: MH–M′ in a ten-atom cage, as on a (111) face", "what_changes": "the elements", "about": "These values are gathered from the members' own records, and the series may have further members that aren't given here. A pair of members is compared in the methods that have both. The methods disagree on it if two put it in opposite orders, each by more than any stated margin, and it's otherwise too close to tell if one is within that margin. Signs are counted likewise. A percentage is null where the mean size is within the margin. Agreement between methods doesn't show that they're right.", "quantities": [{"quantity": "the free-energy barrier at 25 °C, in kJ/mol, as the largest rise from the separate reactants, their complex or an intermediate", "methods_and_checks": ["Each cluster is a free molecule, whose name gives the bond that breaks after a dash, or as atoms 1 and 2 of its SMILES, and one step's rate isn't a film's etch rate. The functionals' values are def2-TZVPD single points by PySCF 2.15.1, in SMD water unless another continuum is named, on B3LYP-D4's structures, which a learned potential proposed, and with B3LYP-D4's vibrations. Any CCSD(T) is Psi4 1.11's DLPNO, with MP2's correction to the basis limit and ωB97M-V's solvation. The separate reactants are the cluster alone, and the etchant with its waters, each at 1 mol/L but for water, which is pure. Every method's barrier is along the path whose top is the lowest found by ωB97M-V, though it may start from a minimum beside that path, and every method's highest free energy is on that same path, which needn't be the lowest by the other methods. These calculations missed their check against measurements. ωB97M-V's barriers are 13 kJ/mol (17%) off on average for molecules in water, and order 49 of 53 clearly different pairs rightly, but its differences are about as far off as the measured ones are large. Against films' etch rates it's 27 kJ/mol (30%) off for Si, Ge and their compounds, and 44 (54%) too low for metals' oxides. It orders only 24 of 35 clear pairs of films rightly, and wrongly makes nitride faster than silica in dilute HF, and Ge slower than Si in H₂O₂."], "members": [{"member": "SiH–Si at a corner of a ten-atom cage cut from silicon and capped with H, as on a (111) face", "note": "Associative. Its record lists a doubt.", "ωB97M-V": 124.5, "PBE0-D3(BJ)": 133.2, "r²SCAN-D4": 129.3, "LC-ωPBE-D3(BJ)": 144.5, "ωB97M-V in C-PCM": 138.3}, {"member": "SiH–Ge at a corner of a ten-atom cage cut from silicon and capped with H, as on a (111) face, with Si elsewhere", "note": "Associative. Its record lists a doubt.", "ωB97M-V": 111.9, "PBE0-D3(BJ)": 119.8, "r²SCAN-D4": 113.4, "LC-ωPBE-D3(BJ)": 137.8, "ωB97M-V in C-PCM": 130.8}, {"member": "GeH–Si at a corner of a ten-atom cage cut from silicon and capped with H, as on a (111) face, with Si elsewhere", "note": "Direct.", "ωB97M-V": 184.1, "PBE0-D3(BJ)": 186.2, "r²SCAN-D4": 184.9, "LC-ωPBE-D3(BJ)": 198.6, "ωB97M-V in C-PCM": 202.9}, {"member": "GeH–Ge at a corner of a ten-atom cage cut from germanium and capped with H, as on a (111) face", "note": "Dissociative.", "ωB97M-V": 177.1, "PBE0-D3(BJ)": 178.4, "r²SCAN-D4": 169.1, "LC-ωPBE-D3(BJ)": 178.7, "ωB97M-V in C-PCM": 226.4}], "agreement": {"margin": 4.0, "all methods": {"on_each_member's_sign": {"agree": 4, "disagree": 0}, "on_each_pair's_order": {"agree": 5, "disagree": 1}}, "PBE0-D3(BJ) against ωB97M-V": {"on_each_member's_sign": {"agree": 4, "disagree": 0}, "on_each_pair's_order": {"agree": 6, "disagree": 0}, "mean_difference": 5.0, "mean_absolute_difference_as_percent_of_the_mean_size": 3.3, "mean_absolute_difference_in_changes_between_members_as_percent_of_their_mean_size": 10.4}, "r²SCAN-D4 against ωB97M-V": {"on_each_member's_sign": {"agree": 4, "disagree": 0}, "on_each_pair's_order": {"agree": 6, "disagree": 0}, "mean_difference": -0.225, "mean_absolute_difference_as_percent_of_the_mean_size": 2.5, "mean_absolute_difference_in_changes_between_members_as_percent_of_their_mean_size": 14.5}, "LC-ωPBE-D3(BJ) against ωB97M-V": {"on_each_member's_sign": {"agree": 4, "disagree": 0}, "on_each_pair's_order": {"agree": 6, "disagree": 0}, "mean_difference": 15.5, "mean_absolute_difference_as_percent_of_the_mean_size": 10.4, "mean_absolute_difference_in_changes_between_members_as_percent_of_their_mean_size": 29.1}, "ωB97M-V in C-PCM against ωB97M-V": {"on_each_member's_sign": {"agree": 4, "disagree": 0}, "on_each_pair's_order": {"agree": 5, "disagree": 1}, "mean_difference": 25.2, "mean_absolute_difference_as_percent_of_the_mean_size": 16.9, "mean_absolute_difference_in_changes_between_members_as_percent_of_their_mean_size": 39.6}}}, {"quantity": "the path's highest free energy above the separate reactants at 25 °C, in kJ/mol", "methods_and_checks": ["Each cluster is a free molecule, whose name gives the bond that breaks after a dash, or as atoms 1 and 2 of its SMILES, and one step's rate isn't a film's etch rate. The functionals' values are def2-TZVPD single points by PySCF 2.15.1, in SMD water unless another continuum is named, on B3LYP-D4's structures, which a learned potential proposed, and with B3LYP-D4's vibrations. Any CCSD(T) is Psi4 1.11's DLPNO, with MP2's correction to the basis limit and ωB97M-V's solvation. The separate reactants are the cluster alone, and the etchant with its waters, each at 1 mol/L but for water, which is pure. Every method's barrier is along the path whose top is the lowest found by ωB97M-V, though it may start from a minimum beside that path, and every method's highest free energy is on that same path, which needn't be the lowest by the other methods. These calculations missed their check against measurements. ωB97M-V's barriers are 13 kJ/mol (17%) off on average for molecules in water, and order 49 of 53 clearly different pairs rightly, but its differences are about as far off as the measured ones are large. Against films' etch rates it's 27 kJ/mol (30%) off for Si, Ge and their compounds, and 44 (54%) too low for metals' oxides. It orders only 24 of 35 clear pairs of films rightly, and wrongly makes nitride faster than silica in dilute HF, and Ge slower than Si in H₂O₂."], "members": [{"member": "SiH–Si at a corner of a ten-atom cage cut from silicon and capped with H, as on a (111) face", "ωB97M-V": 124.5, "PBE0-D3(BJ)": 133.2, "r²SCAN-D4": 129.3, "LC-ωPBE-D3(BJ)": 144.5, "ωB97M-V in C-PCM": 138.3}, {"member": "SiH–Ge at a corner of a ten-atom cage cut from silicon and capped with H, as on a (111) face, with Si elsewhere", "ωB97M-V": 111.9, "PBE0-D3(BJ)": 119.8, "r²SCAN-D4": 113.4, "LC-ωPBE-D3(BJ)": 137.8, "ωB97M-V in C-PCM": 130.8}, {"member": "GeH–Si at a corner of a ten-atom cage cut from silicon and capped with H, as on a (111) face, with Si elsewhere", "ωB97M-V": 184.1, "PBE0-D3(BJ)": 186.2, "r²SCAN-D4": 184.9, "LC-ωPBE-D3(BJ)": 198.6, "ωB97M-V in C-PCM": 202.9}, {"member": "GeH–Ge at a corner of a ten-atom cage cut from germanium and capped with H, as on a (111) face", "ωB97M-V": 177.1, "PBE0-D3(BJ)": 178.4, "r²SCAN-D4": 169.1, "LC-ωPBE-D3(BJ)": 178.7, "ωB97M-V in C-PCM": 226.4}], "agreement": {"margin": 4.0, "all methods": {"on_each_member's_sign": {"agree": 4, "disagree": 0}, "on_each_pair's_order": {"agree": 5, "disagree": 1}}, "PBE0-D3(BJ) against ωB97M-V": {"on_each_member's_sign": {"agree": 4, "disagree": 0}, "on_each_pair's_order": {"agree": 6, "disagree": 0}, "mean_difference": 5.0, "mean_absolute_difference_as_percent_of_the_mean_size": 3.3, "mean_absolute_difference_in_changes_between_members_as_percent_of_their_mean_size": 10.4}, "r²SCAN-D4 against ωB97M-V": {"on_each_member's_sign": {"agree": 4, "disagree": 0}, "on_each_pair's_order": {"agree": 6, "disagree": 0}, "mean_difference": -0.225, "mean_absolute_difference_as_percent_of_the_mean_size": 2.5, "mean_absolute_difference_in_changes_between_members_as_percent_of_their_mean_size": 14.5}, "LC-ωPBE-D3(BJ) against ωB97M-V": {"on_each_member's_sign": {"agree": 4, "disagree": 0}, "on_each_pair's_order": {"agree": 6, "disagree": 0}, "mean_difference": 15.5, "mean_absolute_difference_as_percent_of_the_mean_size": 10.4, "mean_absolute_difference_in_changes_between_members_as_percent_of_their_mean_size": 29.1}, "ωB97M-V in C-PCM against ωB97M-V": {"on_each_member's_sign": {"agree": 4, "disagree": 0}, "on_each_pair's_order": {"agree": 5, "disagree": 1}, "mean_difference": 25.2, "mean_absolute_difference_as_percent_of_the_mean_size": 16.9, "mean_absolute_difference_in_changes_between_members_as_percent_of_their_mean_size": 39.6}}}, {"quantity": "the free energy of the whole reaction with the neutral reagent, between separate molecules with no explicit water at 25 °C, in kJ/mol", "methods_and_checks": ["Each cluster is a free molecule, whose name gives the bond that breaks after a dash, or as atoms 1 and 2 of its SMILES, and one step's rate isn't a film's etch rate. The functionals' values are def2-TZVPD single points by PySCF 2.15.1, in SMD water unless another continuum is named, on B3LYP-D4's structures, which a learned potential proposed, and with B3LYP-D4's vibrations. Any CCSD(T) is Psi4 1.11's DLPNO, with MP2's correction to the basis limit and ωB97M-V's solvation. The separate reactants are the cluster alone, and the etchant with its waters, each at 1 mol/L but for water, which is pure.", "Against eight measured equilibria, ωB97M-V's net reactions are 28 kJ/mol (109%) too favourable for the four in which HF replaces a borate's OH, and 6 (47%) off on average for the rest.", "Against the NBS tables (Wagman et al., J. Phys. Chem. Ref. Data 11, Suppl. 2, 1982), ωB97M-V in SMD hydrates a lone HF 14 kJ/mol (43%) too weakly, and a water 4 kJ/mol (16%) too strongly, which by itself makes the side with HF too high."], "members": [{"member": "SiH–Si at a corner of a ten-atom cage cut from silicon and capped with H, as on a (111) face", "ωB97M-V": -56.3, "PBE0-D3(BJ)": -34.9, "r²SCAN-D4": -51.8, "LC-ωPBE-D3(BJ)": -38.6, "CCSD(T)": -46.2, "ωB97M-V in C-PCM": -55.8}, {"member": "SiH–Ge at a corner of a ten-atom cage cut from silicon and capped with H, as on a (111) face, with Si elsewhere", "ωB97M-V": -42.4, "PBE0-D3(BJ)": -25.2, "r²SCAN-D4": -41.1, "LC-ωPBE-D3(BJ)": -29.5, "ωB97M-V in C-PCM": -42.1}, {"member": "GeH–Si at a corner of a ten-atom cage cut from silicon and capped with H, as on a (111) face, with Si elsewhere", "ωB97M-V": 8.1, "PBE0-D3(BJ)": 24.4, "r²SCAN-D4": 9.6, "LC-ωPBE-D3(BJ)": 21.3, "ωB97M-V in C-PCM": 12.0}, {"member": "GeH–Ge at a corner of a ten-atom cage cut from germanium and capped with H, as on a (111) face", "ωB97M-V": 12.4, "PBE0-D3(BJ)": 27.4, "r²SCAN-D4": 14.9, "LC-ωPBE-D3(BJ)": 18.9, "ωB97M-V in C-PCM": 21.7}], "agreement": {"margin": 4.0, "all methods": {"on_each_member's_sign": {"agree": 4, "disagree": 0}, "on_each_pair's_order": {"agree": 5, "disagree": 0, "too_close_to_tell": 1}}, "PBE0-D3(BJ) against ωB97M-V": {"on_each_member's_sign": {"agree": 4, "disagree": 0}, "on_each_pair's_order": {"agree": 5, "disagree": 0, "too_close_to_tell": 1}, "mean_difference": 17.5, "mean_absolute_difference_as_percent_of_the_mean_size": 58.6, "mean_absolute_difference_in_changes_between_members_as_percent_of_their_mean_size": 7.8}, "r²SCAN-D4 against ωB97M-V": {"on_each_member's_sign": {"agree": 4, "disagree": 0}, "on_each_pair's_order": {"agree": 6, "disagree": 0}, "mean_difference": 2.45, "mean_absolute_difference_as_percent_of_the_mean_size": 8.2, "mean_absolute_difference_in_changes_between_members_as_percent_of_their_mean_size": 4.1}, "LC-ωPBE-D3(BJ) against ωB97M-V": {"on_each_member's_sign": {"agree": 4, "disagree": 0}, "on_each_pair's_order": {"agree": 5, "disagree": 0, "too_close_to_tell": 1}, "mean_difference": 12.6, "mean_absolute_difference_as_percent_of_the_mean_size": 42.2, "mean_absolute_difference_in_changes_between_members_as_percent_of_their_mean_size": 13.2}, "ωB97M-V in C-PCM against ωB97M-V": {"on_each_member's_sign": {"agree": 4, "disagree": 0}, "on_each_pair's_order": {"agree": 6, "disagree": 0}, "mean_difference": 3.5, "mean_absolute_difference_as_percent_of_the_mean_size": 11.7, "mean_absolute_difference_in_changes_between_members_as_percent_of_their_mean_size": 11.8}}}]}